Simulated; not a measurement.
{"formula": "Sr11Al4Sn3", "space_group": "Fm-3m", "property": "dilute substitutional solute", "of": {"solute": "Cu"}, "method": {"name": "r²SCAN supercell, relaxed in a fixed cell and corrected for its strain", "program": "dft", "known_error": "In pure non-magnetic metals, plain r²SCAN missed 22 measured heats of solution by 0.13 eV on average and up to 0.5, 32 changes of volume by 0.6 Å³ and up to 3.8, with transition metals' the worst, and 18 bindings with a vacancy by 0.07 eV and up to 0.2, and all three heats at saturation were 0.3 to 0.7 eV too high; no compound was checked; no magnet was checked in this functional."}, "notes": ["An element's sites are numbered in the order in which the structure lists them.", "The values leave out spin–orbit coupling."], "caution": "The crystal's structure or ground state is in some doubt; see the notes after the results.", "structure": {"cell": {"a": 17.402}, "sites": [["Sr", "4a", 0, 0, 0], ["Sr", "4b", 0.5, 0.5, 0.5], ["Sr", "32f", 0.3711, 0.3711, 0.3711], ["Sr", "48h", 0, 0.1661, 0.1661], ["Al", "32f", 0.1949, 0.1949, 0.1949], ["Sn", "24e", 0.2834, 0, 0]], "relaxed_in": "r²SCAN", "starting_structure": "a calculated one from the Materials Project"}, "values": {"heat_of_solution_from_its_element_eV": null, "heat_of_solution_at_saturation_eV": null, "change_of_volume_Å3_per_solute_atom": null}, "ground_state": {"method": "r²SCAN", "program": "dft", "energy_above_hull_meV_per_atom": 11, "magnetic_order": "ferromagnetic", "kind_of_order_is_decided_in_this_method": false}, "notes_on_the_results": {"notes": ["One atom of Cu took the place of one of Sr or Al or Sn in a ferromagnetic supercell of 72 atoms that repeats every 12.3 Å, and the atoms were relaxed in the fixed cell. Each of nine unlike sites was calculated.", "With the Cu on Sr1, a check fails. The crystal itself has a lower form, into which the defect lets it relax. With the atom put back, the supercell of 72 atoms relaxes to 4 meV per atom under the crystal, or 0.27 eV in all. There Sn has moved furthest, by 0.09 Å, and to within 0.1 Å the space group is Cm. In a metal, so small a gain may come from the sampling of k-points. It changes the moments of atoms over 7.2 Å away by up to 0.4 μB, so the supercell has left the crystal's magnetic state. With the Cu on Al, a check fails. The crystal itself has a lower form, into which the defect lets it relax. With the atom put back, the supercell of 72 atoms relaxes to 4 meV per atom under the crystal, or 0.29 eV in all. There Sr has moved furthest, by 0.10 Å, and to within 0.1 Å the space group is I4/mmm. In a metal, so small a gain may come from the sampling of k-points. With the Cu on Al, a check fails. The crystal itself has a lower form, into which the defect lets it relax. With the atom put back, the supercell of 72 atoms relaxes to 3 meV per atom under the crystal, or 0.24 eV in all. There Sr has moved furthest, by 0.10 Å, and to within 0.1 Å the space group is R3m. In a metal, so small a gain may come from the sampling of k-points. It changes the moments of atoms over 5.1 Å away by up to 0.4 μB, so the supercell has left the crystal's magnetic state. With the Cu on Sn, a check fails. The crystal itself has a lower form, into which the defect lets it relax. With the atom put back, the supercell of 72 atoms relaxes to 3 meV per atom under the crystal, or 0.23 eV in all. There Sn has moved furthest, by 0.10 Å, and to within 0.1 Å the space group is C2/m. In a metal, so small a gain may come from the sampling of k-points. With the Cu on Sr4, a check fails. The crystal itself has a lower form, into which the defect lets it relax. With the atom put back, the supercell of 72 atoms relaxes to 4 meV per atom under the crystal, or 0.31 eV in all. There Sr has moved furthest, by 0.11 Å, and to within 0.1 Å the space group is Cm. In a metal, so small a gain may come from the sampling of k-points. With the Cu on Sr4, a check fails. The crystal itself has a lower form, into which the defect lets it relax. With the atom put back, the supercell of 72 atoms relaxes to 4 meV per atom under the crystal, or 0.32 eV in all. There Sr has moved furthest, by 0.12 Å, and to within 0.1 Å the space group is C2/c. In a metal, so small a gain may come from the sampling of k-points. So the numbers below are only as calculated, and none counts as a value.", "Its heat of solution on Sr1 is 0.16 eV, counted from fcc Cu (space group Fm-3m). That is for the growth of the host that favours the solute most, with a chemical potential, counted from the element at 0 K, of 0.00 eV for Sr, in equilibrium with elemental Sr. The heat would be 0.33 eV on Al, 0.34 eV on Al, 0.48 eV on Sn, 0.49 eV on Sr4, 0.52 eV on Sr4, 1.63 eV on Sr3, 1.75 eV on Sr3 and 1.86 eV on Sr2, in the growth that favours each. At saturation the heat on Sr1 is 0.43 eV, with chemical potentials, counted from the elements at 0 K, of −0.26 eV for Cu and 0.00 eV for Sr, in equilibrium with elemental Sr, solid Sr₈Al₇ from the Materials Project and solid SrCuAl₂ (structure by analogy). That heat depends on how stable solid SrCuAl₂ really is, for which only a predicted structure was used. The higher the heat at saturation, the less dissolves.", "With the Cu on Sr1, relaxing moves the nearest atoms: 12 Sr by between 0.31 Å inwards and 0.07 Å outwards. The Cu ends 0.67 Å off the site, and as nearest neighbours has 6 Sr at 3.33 to 3.77 Å. By the cell's stress and the host's bulk modulus, each atom of Cu would shrink the crystal by 34.6 Å³, or 94% of a mean atom's volume. For the fixed cell's strain, 0.03 eV has been taken off its energy there. For a large misfit, larger cells changed the heats by up to 0.2 eV in our three tests, and may change them by more. The solute is set against the supercell relaxed without it, which lies 0.27 eV under the undistorted crystal. The Cu has next to no moment. It changes the crystal's net moment by −3.58 μB. The supercell loses most of its net moment, so a lone defect's effect on the moment may be very different.", "With the Cu on Sr3, a check fails. The crystal itself has a lower form, into which the defect lets it relax. With the atom put back, the supercell of 72 atoms relaxes to 4 meV per atom under the crystal, or 0.26 eV in all. There Sr has moved furthest, by 0.09 Å, and to within 0.1 Å the space group is Fm-3m. In a metal, so small a gain may come from the sampling of k-points. It changes the moments of atoms over 5.9 Å away by up to 0.4 μB, so the supercell has left the crystal's magnetic state. With the Cu on Sr3, a check fails. The crystal itself has a lower form, into which the defect lets it relax. With the atom put back, the supercell of 72 atoms relaxes to 4 meV per atom under the crystal, or 0.31 eV in all. There Sr has moved furthest, by 0.11 Å, and to within 0.1 Å the space group is C2. In a metal, so small a gain may come from the sampling of k-points. It changes the moments of atoms over 6.0 Å away by up to 0.5 μB, so the supercell has left the crystal's magnetic state. With the Cu on Sr2, a check fails. The crystal itself has a lower form, into which the defect lets it relax. With the atom put back, the supercell of 72 atoms relaxes to 4 meV per atom under the crystal, or 0.26 eV in all. There Sr has moved furthest, by 0.07 Å, and to within 0.1 Å the space group is R-3m. In a metal, so small a gain may come from the sampling of k-points. It changes the moments of atoms over 6.5 Å away by up to 0.3 μB, so the supercell has left the crystal's magnetic state. That bears only on a much dearer site's figure.", "No site between the atoms was calculated. Each cell was relaxed again after the Cu had been pushed 0.3 Å off its place, so that no symmetry could hold it. That lowered the cell's energy by 0.10 eV for the lone Cu on Sr1, 1.07 eV for the lone Cu on Sr4 and 0.51 eV for the lone Cu on Sr3, and the results above are for those forms. That relaxation also gained 0.06 eV for the lone Cu on Sr2, but a later run or check failed there, so the results above leave that out. A lower form may still have been missed. Zero-point motion and the entropy of vibrations are left out.", "The remaining notes are on the crystal's structure and ground state.", "The magnetic order is undecided, since the lowest states are too close to rank with confidence. DFT often gives a metal weak moments that the real one lacks, so this one's may not be real.", "A distortion to a lower symmetry strains the crystal by up to 0.3% and shifts atoms by up to 0.05 Å, which is averaged out in the structure that is given."]}, "run_times": {"this_property": ["Choice of a supercell: 2 s on 16 vCPUs (AMD EPYC).", "r²SCAN single point, 55 runs (72 atoms, spin-polarised): from 51 s (16 k-points) to 50 min (64 k-points) on 16 vCPUs, summing to 8.6 h.", "r²SCAN relaxation in a fixed cell, 53 runs (72 atoms, 16 k-points, spin-polarised): from 2.0 min (5 steps) to 68 min (14 steps) on 16 vCPUs, summing to 17 h.", "Together these used 410 vCPU-hours.", "Its runs, timed or not, include those on the perfect crystal, but not any shared ones behind its elements' energies and its competing phases."]}}